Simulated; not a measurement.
{"material": "amorphous Lu₀.₈Si₀.₂O₁.₆ on 4H-SiC", "family": "amorphous insulators on GaN and silicon carbide", "design": {"channel": "4H-SiC", "host": "Lu", "guest": "Si", "share": 0.2, "nitrogen": 0}, "what": "one cell of amorphous Lu₀.₈Si₀.₂O₁.₆", "formula": "Lu32O64Si8", "method": "Quenched from the melt with the learned potential PET-MAD, which also gave the vibrations, and relaxed with its cell in r²SCAN (our DFT code). The gap with vibrations is from one snapshot, so its difference from the gap at rest is noisy. A gap is at Γ. It passes over one filled level for every 20 anions, and up to as many empty ones that are spread over fewer than ten atoms. The optical permittivity is from r²SCAN in VASP.", "check_against_measurements": {"summary": "Barriers for holes were compared with 18 photoemission values from three groups, mostly of simple oxides on GaN. A change of insulator within one group's values was 0.63 eV off, against 1.03 eV for predicting no change, but among the metal oxides alone it was hardly better than predicting no change. Barriers for electrons failed the same check (1.6 eV off, no better than no change), and oxynitrides, the interface's own dipole and the other properties are unchecked.", "properties": {"barrier for holes": {"bar": "missed, with an error in a change of 0.63 eV, where 0.5 was allowed and predicting no change gives 1.03", "least_change_taken_as_resolved": "0.65 eV"}}, "failed": {"barrier for electrons": "an error in a change of 1.63 eV, against a bar of 0.50 and 1.60 for predicting no change"}}, "known_limit": "Against 12 measured cases on GaN and SiC, ten of this method's conduction edges were within about 0.8 eV, as often high as low. MgO's was about 3 eV too low, and that of an oxide of Al and Ti 1.5 eV too high. So a change in the barrier for electrons between insulators was no better than predicting none.", "caveats": ["By our own rule, a cell is partly crystallised if its cations' strongest Bragg peak is over half a perfect crystal's. Glassy ones have 0.15 to 0.4 of it, and some lie between.", "The hybrid's gaps of these glasses can miss those of real films by about 2 eV either way. Silica's is 9.9 eV against a measured 8.9 (Afanas'ev and Stesmans, 2000), and MgO's barriers on GaN are 2.3 eV for holes and 0.1 for electrons, against a measured 1.2 and 2.8 (Supardan and colleagues, 2019)."], "quench_ps": 13.8, "partly_crystallised": false, "density_g_cm3": 7.949, "optical_permittivity_zz": 3.363, "gap_ev": {"r2scan": 4.243, "hse06": 5.465, "dielectric_dependent_pbe0": 6.66, "dielectric_dependent_pbe0_with_vibrations": 6.308}, "cations": {"Lu": {"anions_around": 6.281, "median_bond_angstrom": 2.244}, "Si": {"anions_around": 4.125, "median_bond_angstrom": 1.634}}, "largest_force_left_ev_angstrom": 0.05, "structure_from_learned_potential": {"lattice_angstrom": [[11.317, 0.0, 0.0], [0.0, 11.317, 0.0], [0.0, 0.0, 11.317]], "sites_fractional": [["O", 0.1993, 0.8373, 0.5963], ["O", 0.3177, 0.5879, 0.1715], ["O", 0.8172, 0.3347, 0.5576], ["O", 0.3163, 0.0649, 0.467], ["O", 0.6152, 0.5542, 0.1403], ["O", 0.7709, 0.1195, 0.4048], ["Si", 0.843, 0.9963, 0.4376], ["Si", 0.2841, 0.8168, 0.4848], ["Lu", 0.6972, 0.8193, 0.9524], ["O", 0.5127, 0.4997, 0.7907], ["Lu", 0.3235, 0.2163, 0.8635], ["O", 0.7474, 0.7984, 0.7542], ["O", 0.7921, 0.9954, 0.9001], ["Lu", 0.2674, 0.7292, 0.0375], ["Lu", 0.4671, 0.6402, 0.5011], ["O", 0.8729, 0.7184, 0.9569], ["Lu", 0.6243, 0.8514, 0.6288], ["Si", 0.2065, 0.1405, 0.1368], ["O", 0.0898, 0.5178, 0.2259], ["O", 0.9092, 0.0662, 0.1705], ["Lu", 0.9452, 0.5177, 0.3469], ["Lu", 0.0648, 0.6905, 0.5712], ["Lu", 0.8768, 0.1301, 0.0004], ["O", 0.549, 0.9299, 0.9115], ["O", 0.2422, 0.8485, 0.8982], ["O", 0.6927, 0.1405, 0.0651], ["Lu", 0.9886, 0.6414, 0.0776], ["O", 0.4569, 0.1484, 0.9774], ["O", 0.02, 0.7121, 0.3849], ["O", 0.8496, 0.5803, 0.1879], ["Lu", 0.0293, 0.8985, 0.2812], ["O", 0.3104, 0.4877, 0.656], ["O", 0.6666, 0.7188, 0.497], ["O", 0.4829, 0.2408, 0.7589], ["Si", 0.0344, 0.1541, 0.7029], ["O", 0.0612, 0.4945, 0.5017], ["Lu", 0.0027, 0.1886, 0.2957], ["O", 0.3553, 0.8764, 0.1265], ["O", 0.6127, 0.3409, 0.2482], ["Lu", 0.7581, 0.4175, 0.1433], ["O", 0.9968, 0.8094, 0.7124], ["O", 0.4033, 0.4593, 0.432], ["O", 0.8749, 0.3247, 0.9996], ["Lu", 0.7164, 0.0065, 0.2094], ["Lu", 0.7124, 0.3117, 0.4043], ["Lu", 0.5182, 0.4965, 0.987], ["Lu", 0.1749, 0.9346, 0.7549], ["O", 0.3357, 0.1516, 0.2002], ["O", 0.4907, 0.7211, 0.6899], ["O", 0.3658, 0.6329, 0.8891], ["Lu", 0.8754, 0.9456, 0.737], ["O", 0.5841, 0.6713, 0.9111], ["Lu", 0.2351, 0.417, 0.5032], ["Lu", 0.2156, 0.5279, 0.8151], ["O", 0.0614, 0.291, 0.7212], ["O", 0.2255, 0.8563, 0.3589], ["O", 0.6692, 0.3938, 0.9674], ["O", 0.1447, 0.2436, 0.4279], ["O", 0.8227, 0.8962, 0.3345], ["O", 0.4139, 0.383, 0.1041], ["O", 0.1417, 0.5803, 0.9883], ["O", 0.2506, 0.3783, 0.9143], ["Lu", 0.9491, 0.4252, 0.6497], ["Lu", 0.6139, 0.1022, 0.8824], ["O", 0.2242, 0.1069, 0.9991], ["O", 0.8374, 0.4649, 0.8092], ["O", 0.9091, 0.1189, 0.6468], ["Si", 0.7236, 0.588, 0.5202], ["O", 0.7516, 0.53, 0.3904], ["Lu", 0.1898, 0.6645, 0.2936], ["Si", 0.7853, 0.3595, 0.8896], ["O", 0.308, 0.2546, 0.586], ["Si", 0.2211, 0.1595, 0.5144], ["O", 0.61, 0.0372, 0.6861], ["O", 0.8483, 0.5986, 0.5922], ["O", 0.035, 0.0629, 0.8167], ["O", 0.3307, 0.0464, 0.7664], ["Lu", 0.5118, 0.208, 0.148], ["O", 0.1417, 0.0443, 0.2231], ["O", 0.128, 0.2611, 0.1541], ["Lu", 0.4478, 0.112, 0.6204], ["O", 0.542, 0.0528, 0.2584], ["Lu", 0.7337, 0.1801, 0.6296], ["O", 0.611, 0.5131, 0.5684], ["O", 0.7906, 0.9454, 0.561], ["O", 0.7574, 0.2375, 0.8159], ["O", 0.1042, 0.768, 0.153], ["O", 0.0518, 0.5755, 0.7295], ["Lu", 0.4809, 0.3892, 0.6384], ["Lu", 0.8804, 0.6606, 0.7842], ["Lu", 0.688, 0.6897, 0.2585], ["Lu", 0.375, 0.9688, 0.9648], ["O", 0.5158, 0.6595, 0.3263], ["Lu", 0.3681, 0.9822, 0.2855], ["O", 0.5779, 0.2451, 0.5357], ["O", 0.2681, 0.6681, 0.4737], ["O", 0.6906, 0.8351, 0.1404], ["O", 0.9833, 0.0273, 0.419], ["Si", 0.4889, 0.6421, 0.8073], ["Lu", 0.4711, 0.4918, 0.2569], ["O", 0.4239, 0.8452, 0.4927], ["Lu", 0.2173, 0.4313, 0.0954], ["O", 0.8759, 0.3385, 0.2883], ["O", 0.1377, 0.0963, 0.6165]]}, "structure_after_r2scan": {"lattice_angstrom": [[11.203, -0.366, -0.017], [-0.366, 11.135, -0.524], [-0.017, -0.524, 11.505]], "sites_fractional": [["O", 0.1913, 0.8814, 0.5922], ["O", 0.3139, 0.5814, 0.1443], ["O", 0.8386, 0.3119, 0.52], ["O", 0.303, 0.0381, 0.4631], ["O", 0.6059, 0.5479, 0.1315], ["O", 0.7709, 0.085, 0.4202], ["Si", 0.8323, 0.9576, 0.4521], ["Si", 0.2906, 0.8616, 0.4908], ["Lu", 0.7148, 0.8208, 0.9618], ["O", 0.5351, 0.5102, 0.779], ["Lu", 0.3446, 0.2099, 0.8928], ["O", 0.7689, 0.8113, 0.7743], ["O", 0.8234, 0.0232, 0.9292], ["Lu", 0.2561, 0.7164, 0.0247], ["Lu", 0.4478, 0.6554, 0.5151], ["O", 0.8762, 0.7159, 0.9679], ["Lu", 0.6162, 0.8627, 0.6861], ["Si", 0.1984, 0.115, 0.1172], ["O", 0.0795, 0.5004, 0.2101], ["O", 0.898, 0.0811, 0.2115], ["Lu", 0.9408, 0.522, 0.3377], ["Lu", 0.0857, 0.7069, 0.5708], ["Lu", 0.9082, 0.1619, 0.0541], ["O", 0.5842, 0.9269, 0.8804], ["O", 0.2494, 0.825, 0.8809], ["O", 0.7071, 0.1808, 0.0932], ["Lu", 0.9792, 0.6106, 0.0697], ["O", 0.4854, 0.128, 0.9798], ["O", 0.0319, 0.7074, 0.3872], ["O", 0.8386, 0.5747, 0.1889], ["Lu", 0.0555, 0.8763, 0.2899], ["O", 0.321, 0.4962, 0.6306], ["O", 0.6444, 0.7253, 0.5454], ["O", 0.4598, 0.2542, 0.7585], ["Si", 0.0578, 0.1825, 0.7043], ["O", 0.0518, 0.4915, 0.4897], ["Lu", 0.9385, 0.1911, 0.3718], ["O", 0.3698, 0.8678, 0.1022], ["O", 0.5847, 0.3571, 0.2634], ["Lu", 0.7389, 0.4006, 0.1426], ["O", 0.0089, 0.8319, 0.7254], ["O", 0.315, 0.4942, 0.3676], ["O", 0.8863, 0.35, 0.0023], ["Lu", 0.7118, 0.0116, 0.2322], ["Lu", 0.6831, 0.3529, 0.4211], ["Lu", 0.5212, 0.4892, 0.9717], ["Lu", 0.1783, 0.9463, 0.7765], ["O", 0.3222, 0.1586, 0.192], ["O", 0.4709, 0.7251, 0.7106], ["O", 0.3567, 0.5996, 0.8832], ["Lu", 0.8923, 0.9718, 0.7525], ["O", 0.5669, 0.6875, 0.9257], ["Lu", 0.2186, 0.4086, 0.4893], ["Lu", 0.1996, 0.4942, 0.7956], ["O", 0.0781, 0.3287, 0.7023], ["O", 0.2448, 0.848, 0.3489], ["O", 0.675, 0.3888, 0.9534], ["O", 0.1306, 0.217, 0.4291], ["O", 0.783, 0.8578, 0.3507], ["O", 0.4075, 0.3618, 0.0668], ["O", 0.1274, 0.5539, 0.9677], ["O", 0.2301, 0.3494, 0.8947], ["Lu", 0.9407, 0.436, 0.6374], ["Lu", 0.653, 0.1134, 0.8971], ["O", 0.2402, 0.0675, 0.9857], ["O", 0.8585, 0.4739, 0.8142], ["O", 0.9327, 0.1345, 0.6422], ["Si", 0.7101, 0.6026, 0.5309], ["O", 0.7559, 0.5615, 0.3996], ["Lu", 0.207, 0.6398, 0.2969], ["Si", 0.8022, 0.3671, 0.8865], ["O", 0.3324, 0.2592, 0.5373], ["Si", 0.2266, 0.1534, 0.5055], ["O", 0.6132, 0.0576, 0.6995], ["O", 0.8245, 0.5927, 0.6152], ["O", 0.0559, 0.1021, 0.8169], ["O", 0.3529, 0.034, 0.7745], ["Lu", 0.5073, 0.2063, 0.1524], ["O", 0.1522, 0.0065, 0.1952], ["O", 0.1074, 0.2226, 0.1065], ["Lu", 0.4474, 0.0995, 0.6278], ["O", 0.5332, 0.0611, 0.2562], ["Lu", 0.7447, 0.1656, 0.6112], ["O", 0.5969, 0.4973, 0.5362], ["O", 0.7883, 0.9463, 0.5849], ["O", 0.7752, 0.2434, 0.8004], ["O", 0.106, 0.7412, 0.1525], ["O", 0.0607, 0.5911, 0.7133], ["Lu", 0.4754, 0.3832, 0.6395], ["Lu", 0.8991, 0.6782, 0.7885], ["Lu", 0.6881, 0.6943, 0.2553], ["Lu", 0.4033, 0.9436, 0.9405], ["O", 0.5183, 0.6566, 0.3403], ["Lu", 0.3544, 0.9816, 0.2555], ["O", 0.5873, 0.2433, 0.5436], ["O", 0.266, 0.7028, 0.4888], ["O", 0.685, 0.8413, 0.1424], ["O", 0.9735, 0.9896, 0.4291], ["Si", 0.48, 0.6405, 0.8143], ["Lu", 0.453, 0.4983, 0.239], ["O", 0.4321, 0.8747, 0.5296], ["Lu", 0.1998, 0.4142, 0.0715], ["O", 0.8463, 0.3384, 0.291], ["O", 0.1696, 0.1241, 0.6311]]}, "run_times": ["r²SCAN and HSE06 on the channel's crystal in our DFT code (8 atoms): 8 s on 16 vCPUs (Intel Xeon).", "melt, quench and vibrations of the glass with PET-MAD, 6 runs (104 atoms): 1,004 to 2,505 s each on 4 vCPUs (AMD EPYC, Intel Xeon).", "r²SCAN relaxation of the glass in our DFT code, 6 runs (104 atoms): 158 to 762 s each on 16 vCPUs (AMD EPYC, Intel Xeon).", "levels of the glass in our DFT code, once with HSE06 and twice with dielectric-dependent PBE0, 6 runs (104 atoms): 435 to 1,070 s each on 16 vCPUs (AMD EPYC, Intel Xeon).", "melt and quench of the insulator on the channel with PET-MAD, 10 runs (271 atoms): 732 to 2,249 s each on 16 vCPUs (AMD EPYC, Intel Xeon).", "r²SCAN relaxation of the stack in our DFT code, 10 runs (367 atoms): 193 to 466 s each on 16 vCPUs (AMD EPYC, Intel Xeon)."]}